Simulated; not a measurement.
{"formula": "CoAs3", "space_group": "Im-3", "property": "point defect", "of": {"defect": "Sn on As's site"}, "method": {"name": "DD-RSH-CAM supercell at one k-point, with the atoms held where r²SCAN left them after a search in PBEsol, and corrected for its size", "program": "VASP 6.6.1, with our DFT code for the band gap and the permittivities, and pydefect 0.10.1 for the correction", "known_error": "Four deep acceptors' levels were 0.4 to 1.2 eV deeper than measured."}, "notes": ["Charges from +1 to −1 were calculated, in a supercell of 64 atoms whose images lie 11.6 Å apart. There, at one mean-value k-point, away from Γ, VASP relaxed eight defect structures with PBEsol, and then, with r²SCAN, the best at each charge that the defect held. A relaxation stops, often at its first step in the second functional, once it is predicted to gain under 4 meV more in the first or 8 meV in the second, and that gain is counted. One that runs out of steps may have up to 50 meV left. The size correction (after Kumagai and Oba) uses a static permittivity of 24, from our DFT code's perturbation theory with r²SCAN. That functional gives this crystal a direct gap of only 0.18 eV, so the permittivity is a rough one, from a coarse k-mesh that avoids the points of high symmetry."], "caution": "Some of these results are doubtful; see the notes after them.", "structure": {"cell": {"a": 8.2}, "sites": [["Co", "8c", 0.25, 0.25, 0.25], ["As", "24g", 0, 0.1507, 0.3417]], "relaxed_in": "r²SCAN", "starting_structure": "a measured one from the Crystallography Open Database"}, "values": {"host_band_gap_eV": 0.35, "stable_charges": null, "transition_levels": null}, "ground_state": {"method": "r²SCAN", "program": "our DFT code", "energy_above_hull_meV_per_atom": 0, "magnetic_order": "none"}, "notes_on_the_results": {"notes": ["Those differ slightly, which adds to the error of any difference between the runs, and can by itself fail a check.", "VASP then ran DD-RSH-CAM on two of the defect's structures and on the perfect cell, with the atoms held. Those are the states that were stable in r²SCAN or might become so, and the hybrid hasn't tested any other charge. The valence-band top is the perfect cell's highest level, moved by r²SCAN's step from its k-point to the true top, and the gap of 0.4 eV is DD-RSH-CAM's by our DFT code. DD-RSH-CAM's share of exact exchange falls from 100% at short range to 4% at long range, which is the inverse of the crystal's electronic permittivity, and is half way between at 0.4 Å. Where a band edge is made of d levels whose shell isn't full, DD-RSH-CAM's gap can be far too wide: by 1 to 3 eV in the monoxides from MnO to NiO (Liu et al., 2020, J. Phys.: Condens. Matter 32, 015502). In our tests it is 0.7 eV too wide in TiO₂, whose shell is empty, and in LiCoO₂, whose cobalt has no moment, it is 6.5 eV where HSE06 gives 4.2.", "The defect seems to be neutral at every Fermi level, with no level found in the gap. No positive state was found to be stable in the gap. No negative state was found to be stable in the gap.", "Counting from the valence-band top, the study from r²SCAN's energies, in HSE06's gap of 0.6 eV, has (0/−1) shallow, under 0.01 eV from the valence-band top by a hydrogen-like model.", "At a charge of 0, with one unpaired electron, it has 2 Co at 2.44 Å and 2 As at 2.65 to 2.69 Å, where As had 2 Co at 2.33 Å and 2 As at 2.47 to 2.60 Å.", "At a charge of 0, DD-RSH-CAM leaves a force of 0.7 eV/Å, net of any in the perfect cell, on an atom, so that state might gain up to some tenths of an eV by relaxing. At a charge of 0 a carrier has a wide orbital, which in so small a cell gains up to 0.09 eV too much by exchange with itself, so it may be bound that much less.", "At a charge of 0 the host's own atoms have taken moments in the hybrid, which the runs without spin lack. That can make it far too stable, so these levels and energies can't be trusted.", "In our runs such a defect very seldom keeps an odd electron at every Fermi level, so another stable charge and its level may well have been missed. Only the nearest neighbours are listed, so longer bonds may be left out.", "The remaining notes are on the crystal's structure and ground state.", "In r²SCAN, a gap as narrow as this crystal's is often half the real one, or less."]}, "run_times": {"this_property": ["Our DFT code, r²SCAN DFPT permittivity and Born charges with their ground state (16 atoms, 6×6×6 k-mesh, 13×13×13 k-mesh for the density and further k-points of its own for the field's response): 7 s on one H100 GPU.", "Our DFT code, RPA@r²SCAN dielectric matrix at one q-point with its ground state, with its SCF unconverged, 3 runs (16 atoms, 2 k-points, 1,150 empty bands, 150 eV screening cutoff): 7 to 28 s each on 16 vCPUs, summing to 54 s.", "Our DFT code, DD-RSH-CAM single point (16 atoms, 4×4×4 k-mesh): 87 s on 16 vCPUs (Intel Xeon).", "Our DFT code, DD-RSH-CAM's screened stand-in single point with band energies, 2 runs (16 atoms, 4×4×4 k-mesh): 1.9 min (bands at 1 k-point) and 3.1 min (bands at 2 k-points) on 16 vCPUs (Intel Xeon).", "Our DFT code, r²SCAN single point (16 atoms, 32 k-points): 14 s on 4 vCPUs (Intel Xeon Platinum 8175M).", "Our DFT code, HSE06 single point with band energies, 2 runs (16 atoms, 4×4×4 k-mesh): 55 s (bands at 2 k-points) and 2.3 min (bands at 1 k-point) on 16 vCPUs.", "Our DFT code, r²SCAN single point with band energies (16 atoms, 4×4×4 k-mesh, bands at 4 k-points): 8 s on 4 vCPUs (Intel Xeon 6975P-C).", "Our DFT code, r²SCAN DFPT permittivity and Born charges with their ground state (16 atoms, 3×3×3 k-mesh): 26 min on 4 vCPUs (Intel Xeon 6975P-C).", "Our DFT code, r²SCAN DFPT Γ-point phonons with their ground state (16 atoms, 3×3×3 k-mesh): 93 min on 4 vCPUs (Intel Xeon Platinum 8124M).", "pydefect, finite-size charge corrections, 9 runs: 2 s each on 4 vCPUs, summing to 18 s.", "Its runs, timed or not, include those on the perfect crystal, and the semilocal search for the defect's structures."]}}